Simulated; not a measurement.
{"formula": "Ca10V6O25", "space_group": "P-6", "property": "relaxed structure and formation energy", "method": {"name": "r²SCAN", "program": "dft", "known_error": "On oxides and halides in our tests, it missed measured formation enthalpies by 0.07 eV per atom and volumes by 1% on average. Its competing phases and elements may have used any of our builds. Put on one zero, their energies agreed within 0.13 meV per atom in nine of ten, but about one magnetic run in fifty ended in another state."}, "notes": ["The hull is built from a list of measured and predicted phases of these elements, in the same method. Most of those were relaxed by a learned potential and then loosely by DFT, which in a few left the potential's cell as it was.", "In our tests the cohesive energies of 22 transition metals missed by 0.4 eV per atom on average, and a compound carries its elements' errors in proportion.", "A label such as Ca1 counts that element's sites, in the structure's order.", "The formation energy is relative to fcc Ca, bcc V and O₂ molecules.", "In our tests on thirteen oxides of pentavalent V, the gap in r²SCAN was from 13% narrower than the measured one to 30% wider, and more often wider."], "caution": "Some of these results are doubtful; see the notes after them.", "structure": {"cell": {"a": 9.943, "c": 6.86}, "sites": [["Ca", "2g", 0, 0, 0.2448], ["Ca", "2h", "1/3", "2/3", 0.2513], ["Ca", "3j", 0.459, 0.1013, 0], ["Ca", "3k", 0.3834, 0.3233, 0.5], ["V", "3j", 0.0863, 0.7201, 0], ["V", "3k", 0.0263, 0.3045, 0.5], ["O", "1e", "2/3", "1/3", 0], ["O", "3j", 0.0243, 0.8506, 0], ["O", "3j", 0.19, 0.4749, 0], ["O", "3k", 0.076, 0.8802, 0.5], ["O", "3k", 0.1581, 0.4982, 0.5], ["O", "6l", 0.0216, 0.6003, 0.1979], ["O", "6l", 0.3436, 0.097, 0.3069]], "relaxed_in": "r²SCAN", "before_relaxation": {"source": "a calculated one from the Alexandria database", "space_group": "P-6", "cell": {"a": 10.205, "c": 6.858}, "sites": [["Ca", "2g", 0, 0, 0.2439], ["Ca", "2h", "1/3", "2/3", 0.2515], ["Ca", "3j", 0.4672, 0.102, 0], ["Ca", "3k", 0.3746, 0.3112, 0.5], ["V", "3j", 0.0872, 0.7222, 0], ["V", "3k", 0.0293, 0.3067, 0.5], ["O", "1e", "2/3", "1/3", 0], ["O", "3j", 0.0315, 0.8564, 0], ["O", "3j", 0.1934, 0.4776, 0], ["O", "3k", 0.0764, 0.8835, 0.5], ["O", "3k", 0.1659, 0.4964, 0.5], ["O", "6l", 0.0188, 0.6017, 0.2006], ["O", "6l", 0.345, 0.0943, 0.3039]]}}, "values": {"formation_energy_eV_per_atom": -3.093, "energy_above_hull_meV_per_atom": 0, "cohesive_energy_eV_per_atom": 6.02, "band_gap_eV": 2.68, "gap_is_direct": false, "least_direct_gap_eV": 2.73, "density_g_per_cm3": 3.13, "volume_Å3_per_atom": 14.33, "magnetic_order": "none", "dimensions_of_bonding": 3, "is_polar": false, "nearest_neighbours_Å": {"V–O": 1.69, "Ca–O": 2.2}, "neighbours": {"Ca1": "9 O (3 at 2.33, 3 at 2.44 and 3 at 3.08 Å)", "Ca2": "9 O (3 at 2.42, 3 at 2.43 and 3 at 2.85 Å)", "Ca3": "6 O at 2.20 to 2.52 Å", "Ca4": "6 O (5 at 2.26 to 2.47 and 1 at 2.94 Å) [1 more O at 3.46 Å]", "V1 and V2": "4 O at 1.69 to 1.74 Å [VO₄ tetrahedron, angles 103 to 114°]", "O1": "3 Ca at 2.20 Å", "O2": "1 V at 1.69 Å and 2 Ca at 2.33 Å", "O3 and O4": "1 V at 1.71 to 1.74 Å and 3 Ca at 2.27 to 2.52 Å", "O5, O6 and O7": "1 V at 1.70 to 1.71 Å and 3 Ca (2 at 2.26 to 2.49 and 1 at 2.85 to 3.08 Å)"}, "shortest_distances_of_other_pairs_Å": {"Ca–V": 3.09, "Ca–Ca": 3.36}, "lowest_mixture_of_other_formulas": [{"formula": "Ca3V2O8", "space_group": "R-3m", "share_of_atoms": 0.951, "formation_energy_eV_per_atom": -3.075, "structure_is_from": "the Materials Project"}, {"formula": "CaO", "space_group": "Fm-3m", "share_of_atoms": 0.049, "formation_energy_eV_per_atom": -3.219, "structure_is_from": "the Materials Project"}], "energy_above_that_mixture_meV_per_atom": -11}, "notes_on_the_results": {"notes": ["A learned potential took the relaxation's first steps, and DFT finished it. Its relaxation looked for no distortion of lower symmetry, except any that an order of spins or orbitals brings. A separate calculation of its harmonic phonons, in the same method, gave an imaginary mode. That may mean that the crystal would distort at 0 K. These values are for the structure as given.", "Through its 6 to 9 O, each Ca shares faces with 0 to 2 Ca, edges with 2 to 6 Ca and 1 to 3 V, and corners with 0 to 8 Ca and 3 to 4 V. Through its 4 O, V1 shares edges with 3 Ca, and corners with 5 Ca. Through its 4 O, V2 shares edges with 3 Ca, and corners with 6 Ca.", "Learned potentials relaxed some other structures of this formula and put them higher, and DFT didn't calculate them, so one may still be lower.", "No moments survive from a start with parallel spins.", "The band gap is indirect, from K to A. The least direct gap lies at a point near k = (0, 0, 0.17). Here k is in the reciprocal axes of the conventional cell."]}, "run_times": {"relaxation_and_ground_state": ["The learned potential PET-OMat, first guess at the structure, which DFT may not use (41 atoms): 11 s on 4 vCPUs (AMD EPYC).", "r²SCAN single point, 2 runs (41 atoms): 23 s (96 k-points) and 32 s (36 k-points, spin-polarised) on 16 vCPUs (AMD EPYC).", "r²SCAN relaxation (41 atoms, 36 k-points, 8 steps): 39 s on 16 vCPUs (AMD EPYC).", "r²SCAN single point with band energies, 2 runs (41 atoms, 36 k-points): 40 s (bands at 32 k-points) and 46 s (bands at 48 k-points) on 16 vCPUs (AMD EPYC).", "Together these used 49 vCPU-minutes."]}}